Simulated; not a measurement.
{"formula": "Mn4GaSnC2", "space_group": "P-6m2", "property": "Bader charges", "method": {"name": "r²SCAN, with Bader's analysis of the density", "program": "our DFT code", "known_error": "In our tests on over 100 crystals, our DFT code's and VASP's mean charges of an element differed by 0.01 e in the median, and by about 0.3 e at most, in perchlorates, where our DFT code's match a calculation with all the electrons."}, "notes": ["A Bader charge is not an oxidation state: in a salt it's usually smaller, and in an alloy it also counts how the atoms share the space.", "Our own script averages the atoms' charges, and gives any maximum of the density on a bond between two like atoms of a non-metal or metalloid to those atoms.", "Electrons between the atoms, as in an electride, count as an atom's unless the density has a maximum there.", "The values leave out spin–orbit coupling.", "The remaining notes are on the crystal's structure and ground state.", "r²SCAN puts grey tin, the reference for Sn, about 0.1 eV per atom too far below white tin, the metal (against the real difference in Mehl et al., arXiv:2010.07168). So a metal's formation energy can be about 0.1 eV too high for each Sn atom, as our fit to measured intermetallics also finds, with a wide scatter. That changes its energy above the hull only where elemental Sn is a competing phase.", "r²SCAN can give a metal moments that are too large, or that the real one lacks, and can choose the wrong order."], "structure": {"cell": {"a": 3.002, "c": 12.739}, "sites": [["Mn", "2g", 0, 0, 0.3166], ["Mn", "2h", "1/3", "2/3", 0.1592], ["Ga", "1a", 0, 0, 0], ["Sn", "1d", "1/3", "2/3", 0.5], ["C", "2i", "2/3", "1/3", 0.2378]], "relaxed_in": "r²SCAN", "starting_structure": "a calculated one from the Open Quantum Materials Database"}, "values": {"mean_charges_e": {"Mn": 0.86, "Ga": -0.3, "Sn": -0.33, "C": -1.41}, "mean_basin_volumes_Å3": {"Mn": 10.1, "Ga": 17.3, "Sn": 21.6, "C": 10.0}}, "ground_state": {"method": "r²SCAN", "program": "our DFT code", "energy_above_hull_meV_per_atom": 94, "magnetic_order": "antiferromagnetic"}, "run_times": {"this_property": ["Our DFT code, r²SCAN single point with Bader charges (16 atoms, 512 k-points, spin-polarised): 57 s on 16 vCPUs (AMD EPYC)."]}}